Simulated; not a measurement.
{"title": "A matched pair for the selective deposition of HfO₂: HfCp(NMe₂)₃, with HCOOH as the inhibitor, on W(110) and on SiO₂", "precursor": "HfCp(NMe₂)₃ [(cyclopentadienyl)tris(dimethylamido)hafnium]", "inhibitor": "HCOOH [formic acid]", "co-reactant": "H₂O [water]", "series": ["Selective deposition: HfCp(NMe₂)₃ [(cyclopentadienyl)tris(dimethylamido)hafnium], after each inhibitor, on two surfaces. The first is bare W(110), and the second is amorphous SiO₂ with 4.1 OH per nm²"], "method": "Plane-wave PAW DFT, on periodic slabs. Learned potentials quenched any glass and proposed the poses and paths, and r²SCAN+rVV10 refined the lowest, so it gives the structures, bond lengths and charges. The other functionals' energies are single points on those structures, with hybrids only where the slab has a gap. A lower pose or path may exist, and only a few sorts of first reaction were searched. On a layer those were up to three sorts at what is left of the surface, and one attack on the inhibitor.", "known_errors": "Such calculations failed our test of whether they predict a measured selectivity. A kinetic rule, which we fixed beforehand, turned their energies into a call of growth on one surface, on the other, or with no selectivity. It was right for 22 of 50 published cases (44%), where always saying “no selectivity” is right for 25. Of the 25 selective cases it got 6 and had 3 backwards, and it called 9 of the other 25 selective. Where all the functionals agreed it was right for 19 of 38. On 24 further cases it got 11, as does that same guess. This tests the slabs, the energies and that rule together, and says nothing of any one energy's accuracy. The simpler comparisons of rates that are given here weren't tested themselves, and neither they nor the methods' agreement should be read as a forecast of whether or where a film grows. Each surface is one small, ideal patch, which is taken to stay as it is. A rate is that of the most reactive site that was found, however scarce, so a face with few such sites can seem as reactive as one with many. Steps, grain boundaries, dirt, later reactions, the precursor's decomposition in the gas and the growth of nuclei are left out, so a ratio of first steps' rates isn't a film's selectivity. This method's transition states missed our check against measurements: r²SCAN+rVV10 put 18 of 19, mostly of small molecules on silicon and metals, lower against the gas than experiments do, and was off by 0.38 eV on average (76% of their mean size, or 3.7 decades in a rate at 250 °C), and rev-vdW-DF2 by 0.30 eV (59%). A second check judged r²SCAN+rVV10's mean errors by pass marks that we fixed beforehand. Its measurements are mostly of small molecules, and its desorptions mostly of weakly bound ones, near 200 K. The 55 free-energy barriers to desorption from metals were 22% off, mostly too high, which passes, but is no better than guessing one value for all (rev-vdW-DF2 was 30% off, mostly too low, and misses). Without Au and Ag r²SCAN+rVV10's error is 32%, which would miss. The 31 on bare oxides and graphite were 18% off, which passes (rev-vdW-DF2 was 29% off, and misses). The 20 prefactors of desorption were 1.5 decades off, mostly too high, which only just passes, but is no better than guessing one value for all. The 16 free-energy barriers to a first reaction on metals were 26% off, mostly too low, which misses (rev-vdW-DF2 was 26% off, mostly too low, and misses). The 14 free-energy barriers to a layer's decomposition on metals were 51% off, mostly too high, which misses, and is no better than guessing one value for all (rev-vdW-DF2 was 50% off, and misses). The worst was four times too high, in a perfect layer that left its fragments no free site, and 3 more layers gave no value. The 10 chances that a precursor reacts at a collision were 4.2 decades off, too high in 8, which misses, and is no better than guessing one value for all (rev-vdW-DF2 was 4.0 decades off, too high in 8, and misses). About half of those references are our estimates from the dose that saturates a face, whereas the calculation is for its best site. The 12 chances that H₂ or CH₄ reacts at a collision with a metal were 1.6 decades off, too high in 12, which passes (rev-vdW-DF2 was 1.0 decades off, too high in 10, and passes). The 43 full layers' densities were 27% off, which misses. On metals the outcome was right for 42 of 43 molecules that react on heating, and 18 of 27 that leave whole, which misses. Another 5 of its slowest cases hadn't ended. No rate was checked for a precursor of Mo, Ru or Hf, on a native oxide, or for any precursor on a layer. The SiO₂ slab isn't in its lowest form. The values here count from the slab as it was prepared, unless they say otherwise.", "definitions": "Energies are electronic ones, in eV, with no zero-point term. A binding energy, a top and a reaction energy count from the surface and the molecule apart, and are negative where they lie lower. A reaction's top is its highest saddle, or what stands in for one, and its products may lie higher still. Its barrier is that top above the whole molecule's bound state, as it's given. No barrier was searched between that state and the gas or a path's start, so the desorption barrier is taken as the binding's size. A reaction's values are those of the site where its path was followed, and its product may lie lower at another. A table of the fastest reaction's rates takes each method's own fastest at each temperature. But on a layer each reaction's way in from the gas was followed too, and gives the top where it's the harder step. A layer's loss counts from the intact layer, with any co-reactant apart. It's that of one of the better-held molecules, so a weaker one may go sooner, and the last ones later. A method that has no value for it is given r²SCAN+rVV10's in the fates. Those and the uptakes are a freshly dosed layer's, before any co-reactant. A star marks what is bound to the surface, and ·H a molecule or ligand that has taken up a hydrogen.", "rates": {"about": "Rates are by transition-state theory, from each named method's energies on r²SCAN+rVV10's structures, with a value for each temperature. The spread is the range of the methods' logarithms. rev-vdW-DF2 and optB88-vdW are close kin, so their agreement shows little. Gases are ideal, with their translation, rigid rotation, symmetry number and spin. Calculated vibrations are r²SCAN+rVV10's harmonic ones, of the whole molecule and of the surface's light atoms that it engages. A small imaginary one counts as real, and any under 50 cm⁻¹ is raised to that. Estimated vibrations come from a rule of ours, which turns a gas's rigid motions into soft vibrations and is fitted to calculated ones, so their prefactors are only typical ones. On 919 calculated states, most of them outside that fit, it misses the free energy's thermal part by 12% on average (about 13-fold in a rate at 280 °C), and by far more with bulky ligands, so it's shifted to match a like calculated state where there is one. For a bulky precursor that is bonded or reacting on an insulator's layer, that shift instead comes from fits of ours to how tightly its structure is held, made on about 4,000 calculated states. With each face left out in turn, they miss those states' thermal part by 5% on average (about threefold in a rate at 250 °C). They're less sure in the most crowded states, and at a top that is no saddle. On a conductor's layer the same fits are used, and are less sure, since they were made on insulators. They're corrected there by half of their mean miss on the clean face, for that precursor or else for others. Every site is taken to cover 0.2 nm², to match the calculated one, to ignore its neighbours and to trap each molecule that strikes it while it's empty. Desorption follows from that by detailed balance. “At once” marks a constant over kT/h, about 10¹³ s⁻¹, where this theory fails and no spread is given. A reaction's rate is how fast an unreacted site is converted for good, if that were its only reaction. A product can fall back until its by-product leaves, or until a further step uses it up, which is assumed to take a second. Only the time that a site spends unreacted is counted, so a rate can exceed that step's. A layer's group that leaves as a molecule counts as lost only once it's in the gas. An H atom that splits off an arriving molecule on a metal is assumed not to return. The rate includes the wait for a molecule, so it can't exceed the collisions, and methods that all reach that limit may still differ on the barrier. Tunnelling, other conformers and a weakly bound molecule's free gliding are left out, so the spread isn't the whole error. These are single steps on an ideal face, and not rates of growth.", "celsius": [150, 250, 350], "pressures_Pa": {"precursor": 10, "inhibitor": 100, "co-reactant": 100}}, "surfaces": {"W(110)": {"is": "bare W(110)", "work_function_eV": {"r²SCAN+rVV10": 4.99}}, "SiO₂": {"is": "amorphous SiO₂ with 4.1 OH per nm²", "note": "This is one patch of 1.5 nm² of one glass, whose sites differ from each other and from other patches'. It has strained small rings, and hollows about 5 Å deep.", "slab's_band_edges_from_the_vacuum_eV": {"r²SCAN+rVV10": {"highest_filled": -8.15, "lowest_empty": -1.93}, "HSE06-D3(BJ)": {"highest_filled": -9.09, "lowest_empty": -1.75}}}}, "precursor_on_the_clean_surfaces": {"W(110)": {"cell": "1.13 nm², 64 atoms before the gas, 3×3 k-points and 510 eV", "doubts": ["Some of these results are doubtful; see the notes after them."], "whole_molecule": {"held_by": "3 bonds between its Hf and the face's W, 7 bonds between its C and the face's W and 2 bonds between its N and the face's W", "shortest_distances_Å": {"its Hf to the face's W": 2.91, "its C to the face's W": 2.22, "its N to the face's W": 2.3}, "its_most_stretched_bond": "Hf–C, by 90%", "bader_charge_of_the_bound_molecule_e": -1.34, "binding_energy_eV": {"r²SCAN+rVV10": -4.46, "rev-vdW-DF2": -3.85, "optB88-vdW": -3.6, "spread": "0.86 eV (19%)"}, "vibrations": "calculated", "desorption": {"log10_prefactor_per_second_at_250_C": 22.3, "log10_rate_constant_per_second": {"r²SCAN+rVV10": [-31.5, -21.2, -14.2], "rev-vdW-DF2": [-24.2, -15.3, -9.3], "optB88-vdW": [-21.2, -12.9, -7.2], "spread": [10.3, 8.3, 7.0]}}}, "fastest_reaction_by_r²SCAN+rVV10_at_250_C": {"equation": "HfCp(NMe₂)₃ → C₁₁H₂₂HfN₃* + H*, by C–H scission", "doubts": ["Its top is the highest structure on the lowest way through all that DFT's search calculated, and may be no true saddle.", "Some of these results are doubtful; see the notes after them."], "sort": "scission of one of its C–H bonds", "lengths_at_its_top_Å": {"C–H, parting": 1.48}, "bader_charge_of_the_gas's_atoms_at_its_end_e": -2.16, "vibrations": "calculated", "log10_prefactor_per_second_at_250_C": 12.9, "notes_on_the_results": {"doubts": ["An approximate top stands in for its transition state, so its rate is rough.", "On its path the molecule comes near its periodic image, so the values include that contact."]}}, "other_reactions": [{"equation": "HfCp(NMe₂)₃ → Hf(C₅H₅)(NMe₂)₂* + NMe₂*", "doubts": ["Some of these results are doubtful; see the notes after them."], "notes_on_the_results": {"doubts": ["On its path the molecule comes near its periodic image, so the values include that contact.", "Its reaction energy is that of a lower form of the product, to which no way was calculated."]}}, {"equation": "HfCp(NMe₂)₃ → Hf(NMe₂)₃* + C₅H₅*", "no_result": "DFT followed it, but its top, its product or its rate was unsound, so its values are left out. As calculated it wasn't clearly faster than those that are given, though it might be."}], "notes_on_the_results": {"doubts": ["The bound molecule comes within 2.2 Å of its periodic image, so its energy includes that contact.", "The bound molecule has a bond far longer than in the gas (Hf–C, by 90%), so it's only loosely called whole. Its binding, and the barriers that count from it, are those of a molecule that has already opened or partly come apart."]}}, "SiO₂": {"doubts": ["Some of these results are doubtful; see the notes after them."], "whole_molecule": {"held_by": "1 hydrogen bond between its N and the face's H", "shortest_distances_Å": {"its N to the face's H": 1.6}, "its_most_stretched_bond": "Hf–N, by 5%", "bader_charge_of_the_bound_molecule_e": 0.15, "binding_energy_eV": {"r²SCAN+rVV10": -1.3, "rev-vdW-DF2": -1.15, "optB88-vdW": -1.51, "HSE06-D3(BJ)": -1.37, "ωB97M-V": -1.32, "spread": "0.36 eV (28%)"}, "vibrations": "calculated", "desorption": {"log10_prefactor_per_second_at_250_C": 20.6, "log10_rate_constant_per_second": {"r²SCAN+rVV10": [6.2, 9.0, 10.9], "rev-vdW-DF2": [8.0, 10.4, 12.0], "optB88-vdW": [3.7, 6.9, 9.1], "HSE06-D3(BJ)": [5.4, 8.3, 10.3], "ωB97M-V": [6.0, 8.8, 10.7], "spread": [4.3, 3.5, 2.9]}}}, "fastest_reaction_by_r²SCAN+rVV10_at_250_C": {"equation": "O–H* + HfCp(NMe₂)₃ → O–Hf(C₅H₅)(NMe₂)₂* + HNMe₂", "sort": "exchange of its NMe₂ with the face's O–H", "lengths_at_its_top_Å": {"O–H, parting": 1.85, "H–N, forming": 1.02, "Hf–O, forming": 2.92}, "reaction_energy_with_the_by_product_in_the_gas_eV": {"r²SCAN+rVV10": -1.74, "rev-vdW-DF2": -1.66, "optB88-vdW": -1.95, "HSE06-D3(BJ)": -1.9, "ωB97M-V": -1.85, "spread": "0.29 eV (17%)"}, "desorption_barrier_of_the_by_product_eV": {"r²SCAN+rVV10": 0.58, "rev-vdW-DF2": 0.46, "optB88-vdW": 0.57, "HSE06-D3(BJ)": 0.44, "ωB97M-V": 0.62, "spread": "0.18 eV (31%)"}, "vibrations": "calculated"}, "other_reactions": [{"equation": "O–H* + HfCp(NMe₂)₃ → O–Hf(NMe₂)₃* + CpH", "doubts": ["Some of these results are doubtful; see the notes after them."], "r²SCAN+rVV10": {"reaction_energy_with_the_by_product_in_the_gas_eV": -0.67}, "notes_on_the_results": {"doubts": ["Another proposed path, which might be lower, came to nothing in DFT."]}}], "notes_on_the_results": {"doubts": ["One of its paths starts from a minimum at about -1.8 eV in r²SCAN+rVV10, which lies below the bound molecule but wasn't counted as whole. A molecule that settles there is held more firmly, and may face higher barriers, than is given."]}}}, "inhibitor_on_the_clean_surfaces": {"W(110)": {"cell": "1.13 nm², 64 atoms before the gas, 3×3 k-points and 540 eV", "whole_molecule": {"held_by": "1 bond between its C and the face's W and 3 bonds between its O and the face's W", "shortest_distances_Å": {"its C to the face's W": 2.19, "its O to the face's W": 2.11}, "its_most_stretched_bond": "C–O, by 20%", "bader_charge_of_the_bound_molecule_e": -1.08, "binding_energy_eV": {"r²SCAN+rVV10": -2.1, "rev-vdW-DF2": -1.79, "optB88-vdW": -1.78, "spread": "0.32 eV (15%)"}, "vibrations": "calculated", "desorption": {"log10_prefactor_per_second_at_250_C": 18.3, "log10_rate_constant_per_second": {"r²SCAN+rVV10": [-6.1, -1.4, 1.7], "rev-vdW-DF2": [-2.3, 1.7, 4.3], "optB88-vdW": [-2.3, 1.7, 4.3], "spread": [3.8, 3.1, 2.6]}}}, "fastest_reaction_by_r²SCAN+rVV10_at_250_C": {"equation": "HCOOH → CHO₂* + H*, by C–H scission", "sort": "scission of one of its C–H bonds", "lengths_at_its_top_Å": {"C–H, parting": 1.41}, "bader_charge_of_the_gas's_atoms_at_its_end_e": -1.61, "reaction_energy_eV": {"r²SCAN+rVV10": -2.57, "rev-vdW-DF2": -2.16, "optB88-vdW": -2.06, "spread": "0.51 eV (20%)"}, "vibrations": "calculated", "log10_prefactor_per_second_at_250_C": 13.8}, "other_reactions": [{"equation": "HCOOH → O₂CH* + H*, by O–H scission", "r²SCAN+rVV10": {"reaction_energy_eV": -3.17}}]}, "SiO₂": {"whole_molecule": {"held_by": "2 hydrogen bonds between its O and the face's H and 1 hydrogen bond between its H and the face's O", "shortest_distances_Å": {"its O to the face's H": 1.73, "its H to the face's O": 1.77}, "bader_charge_of_the_bound_molecule_e": 0.01, "binding_energy_eV": {"r²SCAN+rVV10": -0.91, "rev-vdW-DF2": -0.85, "optB88-vdW": -0.94, "HSE06-D3(BJ)": -0.9, "ωB97M-V": -0.86, "spread": "0.09 eV (10%)"}, "vibrations": "calculated", "desorption": {"log10_prefactor_per_second_at_250_C": 17.3, "log10_rate_constant_per_second": {"r²SCAN+rVV10": [7.7, 9.5, 10.8], "rev-vdW-DF2": [8.5, 10.2, 11.3], "optB88-vdW": [7.4, 9.3, 10.6], "HSE06-D3(BJ)": [7.8, 9.7, 10.9], "ωB97M-V": [8.3, 10.0, 11.2], "spread": [1.1, 0.9, 0.7]}}}, "fastest_reaction_by_r²SCAN+rVV10_at_250_C": {"equation": "OH* + HCOOH → O₂CH* + H₂O", "doubts": ["Some of these results are doubtful; see the notes after them."], "sort": "condensation of its O–H with the face's O–H group", "lengths_at_its_top_Å": {"O–H, parting": 2.95, "Si–O, parting": 2.04, "H–O, forming": 0.96, "Si–O, forming": 1.71}, "reaction_energy_with_the_by_product_in_the_gas_eV": {"r²SCAN+rVV10": 0.1, "rev-vdW-DF2": 0.12, "optB88-vdW": 0.08, "HSE06-D3(BJ)": 0.09, "ωB97M-V": 0.07, "spread": "0.05 eV (50%)"}, "the_same_with_the_product_settled_to_a_lower_form_which_the_rates_do_not_use_eV": {"r²SCAN+rVV10": -0.04, "rev-vdW-DF2": -0.03, "optB88-vdW": -0.08, "HSE06-D3(BJ)": -0.06, "ωB97M-V": -0.05, "spread": "0.05 eV"}, "desorption_barrier_of_the_by_product_eV": {"r²SCAN+rVV10": 0.57, "rev-vdW-DF2": 0.52, "optB88-vdW": 0.57, "HSE06-D3(BJ)": 0.54, "ωB97M-V": 0.49, "spread": "0.08 eV (14%)"}, "vibrations": "calculated and estimated", "log10_prefactor_per_second_at_250_C": 11.9, "notes_on_the_results": {"doubts": ["A stretch of its way has no located saddle, and a higher one may lie there.", "Its top has no imaginary vibration among the atoms that were moved, so it's very flat, or needs more of the face to move."]}}, "other_reactions": [{"equation": "HCOOH → O₂CH* + H*, by O–H scission, opening one of the face's Si–O bonds", "doubts": ["Some of these results are doubtful; see the notes after them."], "r²SCAN+rVV10": {"reaction_energy_eV": -1.07}, "notes_on_the_results": {"doubts": ["A path with a saddle 0.11 eV lower was passed over, for its poorer product or its other stages.", "Its reaction energy is that of a lower form of the product, to which no way was calculated."]}}]}}, "inhibitor_layers": {"W(110)": {"form": "a layer of CHO₂ from HCOOH, held by O–W bonds (HCOOH → CHO₂* + ½ H₂)", "molecules_in_the_cell": 11, "molecules_per_nm2": 7.4, "height_Å": 3.8, "bonds_to_the_face": {"O–W": {"for_each_molecule": 1.9, "mean_Å": 2.08}}, "share_of_the_face_hidden_from_above": 0.95, "widest_opening_from_above_Å": 0.5, "widest_opening_with_one_missing_Å": 2.2, "energy_of_adding_the_first_eV": {"r²SCAN+rVV10": -2.18, "rev-vdW-DF2": -2.01, "optB88-vdW": -2.1, "spread": "0.17 eV (8%)"}, "loss_by_heat": {"equation": "CHO₂* → H* + CO₂", "doubts": ["Some of these results are doubtful; see the notes after them."], "vibrations": "calculated", "notes_on_the_results": {"doubts": ["A stretch of its way has no located saddle, and a higher one may lie there.", "The layer is crowded, in that its weakest molecule gains 0.9 eV less than a lone one in r²SCAN+rVV10. Any one molecule's loss can relieve that, so a fast loss may only thin the layer."]}}, "loss_by_H₂O": {"equation": "CHO₂* + H₂O → HCOOH + OH*", "doubts": ["Some of these results are doubtful; see the notes after them."], "note": "In r²SCAN+rVV10 its top is crossed far faster than this, and the rate is set by the escape of what leaves.", "vibrations": "calculated", "notes_on_the_results": {"doubts": ["The layer is crowded, in that its weakest molecule gains 0.9 eV less than a lone one in r²SCAN+rVV10. Any one molecule's loss can relieve that, so a fast loss may only thin the layer."]}}}, "SiO₂": {"form": "a layer of CHO₂ from HCOOH, held by O–Si bonds, in place of some of the face's OH (HCOOH + OH* → CHO₂* + H₂O)", "molecules_in_the_cell": 6, "molecules_per_nm2": 4.1, "height_Å": 1.2, "bonds_to_the_face": {"O–Si": {"for_each_molecule": 1.0, "mean_Å": 1.65}}, "share_of_the_face_hidden_from_above": 0.53, "widest_opening_from_above_Å": 4.7, "widest_opening_with_one_missing_Å": 4.8, "energy_of_adding_the_first_eV": {"r²SCAN+rVV10": -0.04, "rev-vdW-DF2": -0.04, "optB88-vdW": -0.08, "HSE06-D3(BJ)": -0.06, "ωB97M-V": -0.05, "spread": "0.04 eV"}, "notes_on_the_results": {"doubts": ["At 200 °C, with the inhibitor at 100 Pa and what it gives off at 0.1 Pa, this layer's free energy is about 0.8 eV a cell above that of a layer of 2 molecules, by r²SCAN+rVV10 and a lone molecule's thermal terms. So it would fill only with more of the inhibitor, or less of that gas."]}}}, "precursor_on_a_full_layer": {"W(110)": {"note": "These take the layer as given, though r²SCAN+rVV10 doesn't show it to stay at 350 °C.", "cell": "1.48 nm², with 128 atoms in the slab and its layer, 2×2 k-points and a cutoff of 540 eV", "not_searched": ["The clean face's reaction HfCp(NMe₂)₃ → Hf(NMe₂)₃* + C₅H₅* wasn't searched here."], "whole_molecule": {"held_by": "bonding of its Hf to an inhibitor's O", "shortest_distances_Å": {"its Hf to an inhibitor's O": 2.36}, "height_of_its_Hf_above_the_undisturbed_layer's_highest_heavy_atom_Å": 2.2, "bader_charge_of_the_bound_molecule_e": 0.07, "binding_energy_eV": {"r²SCAN+rVV10": -0.93, "rev-vdW-DF2": -0.69, "optB88-vdW": -0.99, "spread": "0.30 eV (32%)"}, "vibrations": "estimated", "desorption": {"log10_prefactor_per_second_at_250_C": 20.5, "log10_rate_constant_per_second": {"r²SCAN+rVV10": [8.9, 11.2, 12.7], "rev-vdW-DF2": [11.8, "at once", "at once"], "optB88-vdW": [8.2, 10.6, 12.2], "spread": [3.6, null, null]}}}, "fastest_reaction_by_r²SCAN+rVV10_at_250_C": {"equation": "HfCp(NMe₂)₃ → C₁₁H₂₂HfN₃* + H*, by C–H scission", "doubts": ["Some of these results are doubtful; see the notes after them."], "sort": "scission of one of its C–H bonds", "lengths_at_its_top_Å": {"C–H, parting": 1.51}, "reaction_energy_eV": {"r²SCAN+rVV10": -0.25, "rev-vdW-DF2": 0.04, "optB88-vdW": -0.27, "spread": "0.31 eV (124%)"}, "vibrations": "estimated", "log10_prefactor_per_second_at_250_C": 12.3, "notes_on_the_results": {"doubts": ["By r²SCAN+rVV10 at 250 °C its H could return within a second, so its rate holds only if that H is carried off.", "The search moved inhibitors by up to 2.8 Å across the face, and the energies include that. No barrier to those moves was calculated, so the layer may block more than this shows."]}}}, "SiO₂": {"not_searched": ["The layer leaves no site for exchange of its NMe₂ with the face's O–H.", "The clean face's reaction O–H* + HfCp(NMe₂)₃ → O–Hf(NMe₂)₃* + CpH wasn't searched here."], "whole_molecule": {"held_by": "no bond or hydrogen bond, going by distances", "shortest_distances_Å": {"its Hf to an inhibitor's O": 3.73}, "height_of_its_Hf_above_the_undisturbed_layer's_highest_heavy_atom_Å": 2.2, "bader_charge_of_the_bound_molecule_e": 0.03, "binding_energy_eV": {"r²SCAN+rVV10": -0.67, "rev-vdW-DF2": -0.58, "optB88-vdW": -0.89, "HSE06-D3(BJ)": -0.69, "ωB97M-V": -0.72, "spread": "0.31 eV (46%)"}, "vibrations": "estimated", "desorption": {"log10_rate_constant_per_second": {"r²SCAN+rVV10": [12.5, "at once", "at once"], "rev-vdW-DF2": ["at once", "at once", "at once"], "optB88-vdW": [9.8, 11.6, 12.8], "HSE06-D3(BJ)": [12.2, "at once", "at once"], "ωB97M-V": [11.8, "at once", "at once"]}}}, "fastest_reaction_by_r²SCAN+rVV10_at_250_C": {"equation": "[CHO₂]* + HfCp(NMe₂)₃ → NMe₂* + [CHO₂]Hf(C₅H₅)(NMe₂)₂, where the inhibitor's group is in square brackets", "doubts": ["Some of these results are doubtful; see the notes after them."], "sort": "an attack at the O that anchors the inhibitor, with a ligand going to the face's Si", "lengths_at_its_top_Å": {"Hf–N, parting": 2.21, "O–Si, parting": 1.68, "Hf–O, forming": 2.7, "N–Si, forming": 2.81}, "reaction_energy_with_the_by_product_in_the_gas_eV": {"r²SCAN+rVV10": -0.83, "rev-vdW-DF2": -0.8, "optB88-vdW": -0.82, "HSE06-D3(BJ)": -0.79, "ωB97M-V": -0.85, "spread": "0.06 eV (7%)"}, "vibrations": "calculated and estimated", "log10_prefactor_per_second_at_250_C": 9.4, "notes_on_the_results": {"doubts": ["The surface without what leaves was built afresh from the undisturbed layer, which gave a lower form than the search's own. No path to that form was searched."]}}}}, "precursor_on_a_layer_with_one_molecule_missing": {"W(110)": {"note": "These take the layer as given, though r²SCAN+rVV10 doesn't show it to stay at 350 °C.", "cell": "1.48 nm², with 124 atoms in the slab and its layer, 2×2 k-points and a cutoff of 540 eV", "not_searched": ["The clean face's reaction HfCp(NMe₂)₃ → Hf(NMe₂)₃* + C₅H₅* wasn't searched here."], "whole_molecule": {"held_by": "no bond or hydrogen bond, going by distances", "shortest_distances_Å": {"its Hf to an inhibitor's H": 2.93}, "height_of_its_Hf_above_the_undisturbed_layer's_highest_heavy_atom_Å": 3.7, "bader_charge_of_the_bound_molecule_e": 0.02, "binding_energy_eV": {"r²SCAN+rVV10": -1.04, "rev-vdW-DF2": -0.86, "optB88-vdW": -1.18, "spread": "0.32 eV (31%)"}, "vibrations": "estimated", "desorption": {"log10_prefactor_per_second_at_250_C": 19.1, "log10_rate_constant_per_second": {"r²SCAN+rVV10": [8.0, 10.2, 11.6], "rev-vdW-DF2": [10.2, 11.9, 13.1], "optB88-vdW": [6.4, 8.9, 10.5], "spread": [3.8, 3.0, 2.6]}}}, "fastest_reaction_by_r²SCAN+rVV10_at_250_C": {"equation": "HfCp(NMe₂)₃ → C₁₁H₂₂HfN₃* + H*, by C–H scission", "doubts": ["Some of these results are doubtful; see the notes after them."], "sort": "scission of one of its C–H bonds", "lengths_at_its_top_Å": {"C–H, parting": 1.97}, "reaction_energy_eV": {"r²SCAN+rVV10": -0.24, "rev-vdW-DF2": 0.0, "optB88-vdW": -0.27, "spread": "0.27 eV (112%)"}, "vibrations": "estimated", "log10_prefactor_per_second_at_250_C": 12.0, "notes_on_the_results": {"doubts": ["By r²SCAN+rVV10 at 250 °C its H could return within a second, so its rate holds only if that H is carried off.", "Its product has a HfC₁₁H₂₂N₃ with no bond to the face or the layer. Whether that would stay wasn't calculated."]}}, "other_reactions": [{"equation": "[CHO₂]* + HfCp(NMe₂)₃ → NMe₂* + [CHO₂]Hf(C₅H₅)(NMe₂)₂*, where the inhibitor's group is in square brackets", "doubts": ["Some of these results are doubtful; see the notes after them."], "r²SCAN+rVV10": {"reaction_energy_eV": -0.46}, "notes_on_the_results": {"doubts": ["Its saddle wasn't followed down to the reactants and the products."]}}]}, "SiO₂": {"not_searched": ["The clean face's reaction O–H* + HfCp(NMe₂)₃ → O–Hf(NMe₂)₃* + CpH wasn't searched here."], "whole_molecule": {"held_by": "no bond or hydrogen bond, going by distances", "shortest_distances_Å": {"its N to an inhibitor's H": 2.48}, "height_of_its_Hf_above_the_undisturbed_layer's_highest_heavy_atom_Å": 0.5, "bader_charge_of_the_bound_molecule_e": 0.07, "binding_energy_eV": {"r²SCAN+rVV10": -1.06, "rev-vdW-DF2": -0.9, "optB88-vdW": -1.29, "HSE06-D3(BJ)": -1.04, "ωB97M-V": -1.16, "spread": "0.39 eV (37%)"}, "vibrations": "estimated", "desorption": {"log10_prefactor_per_second_at_250_C": 19.1, "log10_rate_constant_per_second": {"r²SCAN+rVV10": [7.8, 10.0, 11.4], "rev-vdW-DF2": [9.7, 11.6, 12.8], "optB88-vdW": [5.1, 7.8, 9.6], "HSE06-D3(BJ)": [8.1, 10.2, 11.6], "ωB97M-V": [6.7, 9.1, 10.7], "spread": [4.6, 3.8, 3.2]}}}}}, "comparison": {"about": "These are calculated steps on ideal slabs, and no forecast of whether or where a film grows, even where the methods agree. A rule that we built on such steps called 22 of 50 published cases of selective deposition rightly (44%), where always saying “no selectivity” gets 25. What follows comes from the same states as the rates above. The precursor's uptake is how often an empty site gains it for at least a second. Where the bound molecule stays that long, every collision is assumed to count, less any that a calculated saddle before that state turns back. Otherwise it's the collisions times the chance of its likeliest reaction that leaves its central atom there. It has a range where a product can fall back or carry that atom off, or where the whole molecule, if it ignored its neighbours, would fill most sites but leaves within a second, as the further step that uses that state up takes a second or no time. Where r²SCAN+rVV10 has a by-product leave within that second, its calculated exit is the further step, and gives no range. By our own criterion the inhibitor stays where a lone molecule takes the layer's form within 100 s at 100 Pa, and then can't return to the gas within a second. A form that loses an H to a metal, or an acidic one to a bare metallic nitride's N or a metal's adsorbed O (whose hop to the metal is assumed), stays instead unless it's over 0.2 eV uphill in free energy, with that H adsorbed or gone as H₂ at 0.1 Pa, and always where we lack the H's energy. The layer is then taken to be complete, unless heat removes one of its molecules, or takes one over the top of a scission on a metal (other than a β hydrogen's), within a second, which may only thin it, and the precursor then has no rate. Nor has it where a form that wouldn't last crosses such a top, or loses one of two fragments other than H, sooner than it returns to the gas. Otherwise, where no form stays the surface is taken to be clean, though a few molecules may still break there, and where only another form does, whose layer wasn't calculated, the precursor has no rate. A layer is full by our own cut-off on what a further molecule gains, and a missing molecule's site is as it was before the inhibitor came. Further bonds, cross-links and reactions of a molecule's leftover ligands are left out, and only a few sorts of loss were searched. A form that has given off a by-product is assumed not to return, though on a hydroxylated oxide it might, by taking a neighbouring OH's proton.", "the_inhibitor's_fate": {"W(110)": {"rev-vdW-DF2": ["stays", "thins or decomposes", "thins or decomposes"], "optB88-vdW": ["stays", "stays", "thins or decomposes"]}, "SiO₂": {"note": "These leave out its decomposition, which has no calculated rate.", "r²SCAN+rVV10": ["stays but may not fill its layer", "stays but may not fill its layer", "stays but may not fill its layer"], "rev-vdW-DF2": ["stays but may not fill its layer", "stays but may not fill its layer", "stays but may not fill its layer"], "optB88-vdW": ["stays but may not fill its layer", "stays but may not fill its layer", "stays but may not fill its layer"], "HSE06-D3(BJ)": ["stays but may not fill its layer", "stays but may not fill its layer", "stays but may not fill its layer"], "ωB97M-V": ["stays but may not fill its layer", "stays but may not fill its layer", "stays but may not fill its layer"]}}, "log10_of_the_precursor's_uptake_on_W(110)_over_that_on_SiO₂": {"without the inhibitor": {"r²SCAN+rVV10": [0.0, 0.0, 0.0], "rev-vdW-DF2": [0.0, 0.0, 0.0], "optB88-vdW": [0.0, 0.0, 0.0], "spread": [0.0, 0.0, 0.0]}}, "at_250_C": {"without the inhibitor": "By r²SCAN+rVV10, on W(110) the precursor binds by 4.5 eV and stays, and is assumed to be taken up at every collision, which is an upper limit, as any barrier on its way in is left out. On W(110) its bound state already has a bond far longer than in the gas, and so is partly reacted. On SiO₂ the precursor is taken up by reacting (O–H* + HfCp(NMe₂)₃ → O–Hf(C₅H₅)(NMe₂)₂* + HNMe₂), at about 10^4 s⁻¹. Its calculated uptake is within tenfold on the two by all 3 methods. It's over 1 s⁻¹ on both by all 3 methods."}}, "run_times": {"about": "Measured hours of all the calculations that this pair draws on, most of which other records share. A card is a GPU.", "programs": ["dft", "dft", "PET-MAD-S 1.6.0", "dft-python", "simple-dftd3 1.7"], "r²SCAN+rVV10": {"core_hours": 1859.07, "card_hours": 0.39}, "rev-vdW-DF2": {"core_hours": 219.88}, "optB88-vdW": {"core_hours": 213.69}, "HSE06-D3(BJ)": {"core_hours": 54.0, "card_hours": 0.15}, "ωB97M-V": {"core_hours": 111.43, "card_hours": 0.28}, "searches, and other runs": {"core_hours": 708.16, "card_hours": 0.34}}}